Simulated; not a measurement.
{"series": "an adatom's exchange into the top layer, as the dopant changes (crystal: Si₀.₇₅Ge₀.₂₅; face: (001)-2×1; cover: none; strain: that of growth on Si)", "what_changes": "the dopant", "about": "These values are gathered from the members' own records, and the series may have further members that aren't given here. A pair of members is compared in the methods that have both. The methods disagree on it if two put it in opposite orders, each by more than any stated margin, and it's otherwise too close to tell if one is within that margin. Signs are counted likewise. A percentage is null where the mean size is within the margin. Agreement between methods doesn't show that they're right.", "quantities": [{"quantity": "the barrier from the lowest earlier minimum on the surface to the saddle, in eV", "methods_and_checks": ["Plane-wave PAW DFT on slabs in the DFT code, with no zero-point terms. A learned potential proposed the structures, r²SCAN+rVV10 converged them, and any other method is a single point on those. This sort of step hasn't been checked against measurements. Where 17 of our saddles' energies from the gas were set against experiments, mostly for small molecules on silicon and metals, r²SCAN+rVV10 was off by 0.38 eV on average (70% of their mean size), and too low in 16. On the same structures the error was 0.30 eV (55%) in rev-vdW-DF2, 0.28 eV (51%) in RPBE. RPBE has no dispersion term, so can put a state that dispersion binds, as it does a large adsorbed molecule, far too high. The methods' agreement is therefore also counted without it."], "members": [{"member": "Al", "note": "Its own record lists a doubt. ", "r²SCAN+rVV10": 1.37, "HSE06-D3(BJ)": 1.25, "rev-vdW-DF2": 1.24, "RPBE": 1.29}, {"member": "As", "note": "Its own record lists a doubt. In one of its states a bare dimer is flat, and the methods disagree on what that costs. ", "r²SCAN+rVV10": 1.34, "HSE06-D3(BJ)": 1.6, "rev-vdW-DF2": 1.2, "RPBE": 1.26}, {"member": "B", "note": "Its own record lists a doubt. ", "r²SCAN+rVV10": 1.05, "HSE06-D3(BJ)": 0.95, "rev-vdW-DF2": 0.86, "RPBE": 0.87}, {"member": "Bi", "note": "Its own record lists a doubt. ", "r²SCAN+rVV10": 1.32, "HSE06-D3(BJ)": 1.18, "rev-vdW-DF2": 1.01, "RPBE": 1.28}, {"member": "C", "r²SCAN+rVV10": 1.05, "HSE06-D3(BJ)": 0.97, "rev-vdW-DF2": 0.91, "RPBE": 0.92}, {"member": "Ga", "note": "Its own record lists a doubt. In one of its states a bare dimer is flat, and the methods disagree on what that costs. ", "r²SCAN+rVV10": 1.45, "HSE06-D3(BJ)": 1.41, "rev-vdW-DF2": 1.39, "RPBE": 1.5}, {"member": "Ge", "note": "Its own record lists a doubt. ", "r²SCAN+rVV10": 1.27, "HSE06-D3(BJ)": 1.37, "rev-vdW-DF2": 1.19, "RPBE": 1.23}, {"member": "In", "note": "Its own record lists a doubt. In one of its states a bare dimer is flat, and the methods disagree on what that costs. ", "r²SCAN+rVV10": 1.66, "HSE06-D3(BJ)": 1.82, "rev-vdW-DF2": 1.79, "RPBE": 1.84}, {"member": "N", "note": "Its own record lists a doubt. ", "r²SCAN+rVV10": 0.91, "HSE06-D3(BJ)": 0.91, "rev-vdW-DF2": 0.69, "RPBE": 0.79}, {"member": "P", "note": "Its own record lists a doubt. The program warned of one of its states in HSE06-D3(BJ).", "r²SCAN+rVV10": 1.22, "HSE06-D3(BJ)": 1.18, "rev-vdW-DF2": 0.95, "RPBE": 1.06}, {"member": "Pb", "note": "Its own record lists a doubt. ", "r²SCAN+rVV10": 1.37, "HSE06-D3(BJ)": 1.5, "rev-vdW-DF2": 1.3, "RPBE": 1.31}, {"member": "S", "note": "Its own record lists a doubt. In one of its states a bare dimer is flat, and the methods disagree on what that costs. ", "r²SCAN+rVV10": 1.89, "HSE06-D3(BJ)": 1.9, "rev-vdW-DF2": 1.58, "RPBE": 1.74}, {"member": "Sb", "note": "Its own record lists a doubt. ", "r²SCAN+rVV10": 1.26, "HSE06-D3(BJ)": 1.17, "rev-vdW-DF2": 1.08, "RPBE": 1.31}, {"member": "Se", "note": "Its own record lists a doubt. In one of its states a bare dimer is flat, and the methods disagree on what that costs. ", "r²SCAN+rVV10": 1.68, "HSE06-D3(BJ)": 1.62, "rev-vdW-DF2": 1.58, "RPBE": 1.66}, {"member": "Sn", "note": "Its own record lists a doubt. ", "r²SCAN+rVV10": 1.51, "HSE06-D3(BJ)": 1.54, "rev-vdW-DF2": 1.36, "RPBE": 1.45}, {"member": "Te", "note": "Its own record lists a doubt. In one of its states a bare dimer is flat, and the methods disagree on what that costs. ", "r²SCAN+rVV10": 1.97, "HSE06-D3(BJ)": 2.01, "rev-vdW-DF2": 1.76, "RPBE": 2.01}], "agreement": {"margin": 0.03, "all methods but RPBE": {"on_each_member's_sign": {"agree": 16, "disagree": 0}, "on_each_pair's_order": {"agree": 99, "disagree": 9, "too_close_to_tell": 12}}, "all methods": {"on_each_member's_sign": {"agree": 16, "disagree": 0}, "on_each_pair's_order": {"agree": 94, "disagree": 12, "too_close_to_tell": 14}}, "HSE06-D3(BJ) against r²SCAN+rVV10": {"on_each_member's_sign": {"agree": 16, "disagree": 0}, "on_each_pair's_order": {"agree": 104, "disagree": 5, "too_close_to_tell": 11}, "mean_difference": 0.00375, "mean_absolute_difference_as_percent_of_the_mean_size": 6.3, "mean_absolute_difference_in_changes_between_members_as_percent_of_their_mean_size": 37.9}, "rev-vdW-DF2 against r²SCAN+rVV10": {"on_each_member's_sign": {"agree": 16, "disagree": 0}, "on_each_pair's_order": {"agree": 106, "disagree": 3, "too_close_to_tell": 11}, "mean_difference": -0.152, "mean_absolute_difference_as_percent_of_the_mean_size": 12.1, "mean_absolute_difference_in_changes_between_members_as_percent_of_their_mean_size": 35.8}, "RPBE against r²SCAN+rVV10": {"on_each_member's_sign": {"agree": 16, "disagree": 0}, "on_each_pair's_order": {"agree": 104, "disagree": 3, "too_close_to_tell": 13}, "mean_difference": -0.05, "mean_absolute_difference_as_percent_of_the_mean_size": 6.5, "mean_absolute_difference_in_changes_between_members_as_percent_of_their_mean_size": 31.8}}}, {"quantity": "the largest rise on the whole way from the reactants to the products, any desorption included, in eV", "methods_and_checks": ["Plane-wave PAW DFT on slabs in the DFT code, with no zero-point terms. A learned potential proposed the structures, r²SCAN+rVV10 converged them, and any other method is a single point on those. This sort of step hasn't been checked against measurements. Where 17 of our saddles' energies from the gas were set against experiments, mostly for small molecules on silicon and metals, r²SCAN+rVV10 was off by 0.38 eV on average (70% of their mean size), and too low in 16. On the same structures the error was 0.30 eV (55%) in rev-vdW-DF2, 0.28 eV (51%) in RPBE. RPBE has no dispersion term, so can put a state that dispersion binds, as it does a large adsorbed molecule, far too high. The methods' agreement is therefore also counted without it."], "members": [{"member": "Al", "note": "Its own record lists a doubt. ", "r²SCAN+rVV10": 1.37, "HSE06-D3(BJ)": 1.25, "rev-vdW-DF2": 1.24, "RPBE": 1.29}, {"member": "As", "note": "Its own record lists a doubt. In one of its states a bare dimer is flat, and the methods disagree on what that costs. ", "r²SCAN+rVV10": 1.34, "HSE06-D3(BJ)": 1.6, "rev-vdW-DF2": 1.2, "RPBE": 1.26}, {"member": "B", "note": "Its own record lists a doubt. ", "r²SCAN+rVV10": 1.05, "HSE06-D3(BJ)": 0.95, "rev-vdW-DF2": 0.86, "RPBE": 0.87}, {"member": "Bi", "note": "Its own record lists a doubt. ", "r²SCAN+rVV10": 1.32, "HSE06-D3(BJ)": 1.18, "rev-vdW-DF2": 1.01, "RPBE": 1.28}, {"member": "C", "r²SCAN+rVV10": 1.05, "HSE06-D3(BJ)": 0.97, "rev-vdW-DF2": 0.91, "RPBE": 0.92}, {"member": "Ga", "note": "Its own record lists a doubt. In one of its states a bare dimer is flat, and the methods disagree on what that costs. ", "r²SCAN+rVV10": 1.45, "HSE06-D3(BJ)": 1.41, "rev-vdW-DF2": 1.39, "RPBE": 1.5}, {"member": "Ge", "note": "Its own record lists a doubt. ", "r²SCAN+rVV10": 1.27, "HSE06-D3(BJ)": 1.37, "rev-vdW-DF2": 1.19, "RPBE": 1.23}, {"member": "In", "note": "Its own record lists a doubt. In one of its states a bare dimer is flat, and the methods disagree on what that costs. ", "r²SCAN+rVV10": 1.66, "HSE06-D3(BJ)": 1.82, "rev-vdW-DF2": 1.79, "RPBE": 1.84}, {"member": "N", "note": "Its own record lists a doubt. ", "r²SCAN+rVV10": 0.91, "HSE06-D3(BJ)": 0.91, "rev-vdW-DF2": 0.69, "RPBE": 0.79}, {"member": "P", "note": "Its own record lists a doubt. The program warned of one of its states in HSE06-D3(BJ).", "r²SCAN+rVV10": 1.22, "HSE06-D3(BJ)": 1.18, "rev-vdW-DF2": 0.95, "RPBE": 1.06}, {"member": "Pb", "note": "Its own record lists a doubt. ", "r²SCAN+rVV10": 1.37, "HSE06-D3(BJ)": 1.5, "rev-vdW-DF2": 1.3, "RPBE": 1.31}, {"member": "S", "note": "Its own record lists a doubt. In one of its states a bare dimer is flat, and the methods disagree on what that costs. ", "r²SCAN+rVV10": 1.89, "HSE06-D3(BJ)": 1.9, "rev-vdW-DF2": 1.58, "RPBE": 1.74}, {"member": "Sb", "note": "Its own record lists a doubt. ", "r²SCAN+rVV10": 1.26, "HSE06-D3(BJ)": 1.17, "rev-vdW-DF2": 1.08, "RPBE": 1.31}, {"member": "Se", "note": "Its own record lists a doubt. In one of its states a bare dimer is flat, and the methods disagree on what that costs. ", "r²SCAN+rVV10": 1.68, "HSE06-D3(BJ)": 1.62, "rev-vdW-DF2": 1.58, "RPBE": 1.66}, {"member": "Sn", "note": "Its own record lists a doubt. ", "r²SCAN+rVV10": 1.51, "HSE06-D3(BJ)": 1.54, "rev-vdW-DF2": 1.36, "RPBE": 1.45}, {"member": "Te", "note": "Its own record lists a doubt. In one of its states a bare dimer is flat, and the methods disagree on what that costs. ", "r²SCAN+rVV10": 1.97, "HSE06-D3(BJ)": 2.01, "rev-vdW-DF2": 1.76, "RPBE": 2.01}], "agreement": {"margin": 0.03, "all methods but RPBE": {"on_each_member's_sign": {"agree": 16, "disagree": 0}, "on_each_pair's_order": {"agree": 99, "disagree": 9, "too_close_to_tell": 12}}, "all methods": {"on_each_member's_sign": {"agree": 16, "disagree": 0}, "on_each_pair's_order": {"agree": 94, "disagree": 12, "too_close_to_tell": 14}}, "HSE06-D3(BJ) against r²SCAN+rVV10": {"on_each_member's_sign": {"agree": 16, "disagree": 0}, "on_each_pair's_order": {"agree": 104, "disagree": 5, "too_close_to_tell": 11}, "mean_difference": 0.00375, "mean_absolute_difference_as_percent_of_the_mean_size": 6.3, "mean_absolute_difference_in_changes_between_members_as_percent_of_their_mean_size": 37.9}, "rev-vdW-DF2 against r²SCAN+rVV10": {"on_each_member's_sign": {"agree": 16, "disagree": 0}, "on_each_pair's_order": {"agree": 106, "disagree": 3, "too_close_to_tell": 11}, "mean_difference": -0.152, "mean_absolute_difference_as_percent_of_the_mean_size": 12.1, "mean_absolute_difference_in_changes_between_members_as_percent_of_their_mean_size": 35.8}, "RPBE against r²SCAN+rVV10": {"on_each_member's_sign": {"agree": 16, "disagree": 0}, "on_each_pair's_order": {"agree": 104, "disagree": 3, "too_close_to_tell": 13}, "mean_difference": -0.05, "mean_absolute_difference_as_percent_of_the_mean_size": 6.5, "mean_absolute_difference_in_changes_between_members_as_percent_of_their_mean_size": 31.8}}}, {"quantity": "the reaction energy, in eV", "methods_and_checks": ["Plane-wave PAW DFT on slabs in the DFT code, with no zero-point terms. A learned potential proposed the structures, r²SCAN+rVV10 converged them, and any other method is a single point on those. This sort of step hasn't been checked against measurements. Where 17 of our saddles' energies from the gas were set against experiments, mostly for small molecules on silicon and metals, r²SCAN+rVV10 was off by 0.38 eV on average (70% of their mean size), and too low in 16. On the same structures the error was 0.30 eV (55%) in rev-vdW-DF2, 0.28 eV (51%) in RPBE. RPBE has no dispersion term, so can put a state that dispersion binds, as it does a large adsorbed molecule, far too high. The methods' agreement is therefore also counted without it."], "members": [{"member": "Al", "note": "Its own record lists a doubt. ", "r²SCAN+rVV10": -0.07, "HSE06-D3(BJ)": -0.09, "rev-vdW-DF2": 0.04, "RPBE": 0.02}, {"member": "As", "note": "Its own record lists a doubt. In one of its states a bare dimer is flat, and the methods disagree on what that costs. ", "r²SCAN+rVV10": -0.31, "HSE06-D3(BJ)": -0.3, "rev-vdW-DF2": -0.28, "RPBE": -0.29}, {"member": "B", "note": "Its own record lists a doubt. ", "r²SCAN+rVV10": -0.49, "HSE06-D3(BJ)": -0.6, "rev-vdW-DF2": -0.62, "RPBE": -0.62}, {"member": "Bi", "note": "Its own record lists a doubt. ", "r²SCAN+rVV10": -0.24, "HSE06-D3(BJ)": -0.28, "rev-vdW-DF2": -0.26, "RPBE": -0.08}, {"member": "C", "r²SCAN+rVV10": -0.12, "HSE06-D3(BJ)": -0.29, "rev-vdW-DF2": -0.27, "RPBE": -0.23}, {"member": "Ga", "note": "Its own record lists a doubt. In one of its states a bare dimer is flat, and the methods disagree on what that costs. ", "r²SCAN+rVV10": 0.09, "HSE06-D3(BJ)": 0.13, "rev-vdW-DF2": 0.27, "RPBE": 0.31}, {"member": "Ge", "note": "Its own record lists a doubt. ", "r²SCAN+rVV10": 0.27, "HSE06-D3(BJ)": 0.27, "rev-vdW-DF2": 0.29, "RPBE": 0.32}, {"member": "In", "note": "Its own record lists a doubt. In one of its states a bare dimer is flat, and the methods disagree on what that costs. ", "r²SCAN+rVV10": 0.84, "HSE06-D3(BJ)": 0.98, "rev-vdW-DF2": 0.92, "RPBE": 1.0}, {"member": "N", "note": "Its own record lists a doubt. ", "r²SCAN+rVV10": -0.37, "HSE06-D3(BJ)": -0.31, "rev-vdW-DF2": -0.4, "RPBE": -0.45}, {"member": "P", "note": "Its own record lists a doubt. In rev-vdW-DF2 and RPBE another of its products lies lower. ", "r²SCAN+rVV10": 0.1, "HSE06-D3(BJ)": 0.12, "rev-vdW-DF2": 0.13, "RPBE": 0.19}, {"member": "Pb", "note": "Its own record lists a doubt. ", "r²SCAN+rVV10": 0.35, "HSE06-D3(BJ)": 0.39, "rev-vdW-DF2": 0.36, "RPBE": 0.39}, {"member": "S", "note": "Its own record lists a doubt. In one of its states a bare dimer is flat, and the methods disagree on what that costs. ", "r²SCAN+rVV10": 0.6, "HSE06-D3(BJ)": 0.7, "rev-vdW-DF2": 0.42, "RPBE": 0.54}, {"member": "Sb", "note": "Its own record lists a doubt. ", "r²SCAN+rVV10": -0.28, "HSE06-D3(BJ)": -0.32, "rev-vdW-DF2": -0.25, "RPBE": -0.07}, {"member": "Se", "note": "Its own record lists a doubt. In one of its states a bare dimer is flat, and the methods disagree on what that costs. ", "r²SCAN+rVV10": 0.4, "HSE06-D3(BJ)": 0.42, "rev-vdW-DF2": 0.25, "RPBE": 0.34}, {"member": "Sn", "note": "Its own record lists a doubt. ", "r²SCAN+rVV10": 0.22, "HSE06-D3(BJ)": 0.26, "rev-vdW-DF2": 0.24, "RPBE": 0.25}, {"member": "Te", "note": "Its own record lists a doubt. In one of its states a bare dimer is flat, and the methods disagree on what that costs. ", "r²SCAN+rVV10": 0.39, "HSE06-D3(BJ)": 0.37, "rev-vdW-DF2": 0.29, "RPBE": 0.44}], "agreement": {"margin": 0.03, "all methods but RPBE": {"on_each_member's_sign": {"agree": 15, "disagree": 1}, "on_each_pair's_order": {"agree": 98, "disagree": 4, "too_close_to_tell": 18}}, "all methods": {"on_each_member's_sign": {"agree": 15, "disagree": 1}, "on_each_pair's_order": {"agree": 98, "disagree": 7, "too_close_to_tell": 15}}, "HSE06-D3(BJ) against r²SCAN+rVV10": {"on_each_member's_sign": {"agree": 16, "disagree": 0}, "on_each_pair's_order": {"agree": 106, "disagree": 0, "too_close_to_tell": 14}, "mean_difference": 0.00438, "mean_absolute_difference_as_percent_of_the_mean_size": 16.9, "mean_absolute_difference_in_changes_between_members_as_percent_of_their_mean_size": 18.7}, "rev-vdW-DF2 against r²SCAN+rVV10": {"on_each_member's_sign": {"agree": 15, "disagree": 1}, "on_each_pair's_order": {"agree": 103, "disagree": 3, "too_close_to_tell": 14}, "mean_difference": -0.0156, "mean_absolute_difference_as_percent_of_the_mean_size": 24.7, "mean_absolute_difference_in_changes_between_members_as_percent_of_their_mean_size": 26.4}, "RPBE against r²SCAN+rVV10": {"on_each_member's_sign": {"agree": 15, "disagree": 0, "too_close_to_tell": 1}, "on_each_pair's_order": {"agree": 109, "disagree": 4, "too_close_to_tell": 7}, "mean_difference": 0.0425, "mean_absolute_difference_as_percent_of_the_mean_size": 30.4, "mean_absolute_difference_in_changes_between_members_as_percent_of_their_mean_size": 29.0}}}]}